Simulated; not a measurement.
{"defect": "W in place of Ga", "passivant": "H", "place": "4.0 Å into the amorphous InGaZnO₄ from interface 1, amorphous InGaZnO₄ under amorphous SiO₂", "stack": "amorphous SiO₂ on amorphous InGaZnO₄ (model 2)", "series": ["H beside an impurity on one Ga site of amorphous InGaZnO₄ (at Ga19) in a stack of amorphous SiO₂ on amorphous InGaZnO₄ (model 2), by the impurity", "H beside W on the Ga site of amorphous InGaZnO₄ in a stack of amorphous SiO₂ on amorphous InGaZnO₄ (model 2), by its depth at interface 1, amorphous InGaZnO₄ under amorphous SiO₂"], "model": "The clean cell has 245 atoms and is 11.0 × 11.0 Å in the plane. It repeats 14 Å of amorphous InGaZnO₄ and 13 Å of amorphous SiO₂, with no vacuum. The periodic stack has 14 Å of amorphous InGaZnO₄ and 13 Å of amorphous SiO₂, with two abrupt interfaces and no hydrogen. Both glasses were melted and quenched together, with walls to keep their cations from mixing, on the learned potential NEP89, and then annealed on the learned potential PET-MAD, while a restraint kept the layers from polarising along the normal. This one was chosen from 8 that r²SCAN relaxed, by their energies, gaps, built-in fields and odd coordinations. r²SCAN aged it by keeping whichever of 280 local disturbances lowered it, and relaxed its atoms and its period at a fixed area. It is one model of many possible local structures.", "method": "Plane-wave PAW DFT in our DFT code, with waves that fade out about a cutoff of 510 eV and end at 561, the one k-point (¼, ¼, ¼) and 0.01 eV of Gaussian smearing. The meta-GGA r²SCAN and the screened hybrid HSE06 each relaxed all the atoms, at a fixed lattice. The learned potential PET-MAD, which knows no charge, relaxed 44 starts of the bare defect and 130 with the passivant, and proposed their forms. Rough neutral single points, and then the relaxed states' orbitals, suggested which charges could be stable with the Fermi level between about -0.2 and 2.9 eV on HSE06's scale below. No charge past ±4 was tried, nor past ±2 in a cell that differs from the clean one only by an O atom or an added H. r²SCAN relaxed the likeliest forms, and any that were built by rule, with the charge +3, +2 or 0 when bare and +4, +3, +2 or 0 with the passivant. In each charge that the bare defect or the passivated one held, it also relaxed any new form among the lowest two that another learned potential found from those forms and 32 or more distortions. For the bare and the passivated defect that search had two rounds, whose starts and forms are counted together, repeats included. The second had more and other distortions, and handed up to twice as many forms to r²SCAN. In the end, in the model of the images, one Gaussian and its dipole were replaced, unless that gave a lower energy, by three Gaussian charges of either sign, at the defect's centre and 4 Å above and below it, which add up to its own and are fitted to the far atoms' potential. The forms were then ranked again. HSE06 relaxed the lowest of them, and further starts. Each charge's lowest state was then solved again with a free spin and a search for lower electronic states. A charge counts only if it stays at the defect, and its periodic images are removed by this study's own solution of Komsa and Pasquarello's model for layered dielectrics. The single points are only of the charges that HSE06 holds. So small a cell can't show a shallow level. A layer's band edges are calculated apart, in the same functional on a k-mesh, and lined up by the potential at its inner atoms. They are the bulk material's, and lack a thin layer's confinement, though a monolayer's are those of the lone sheet. A crystal's have r²SCAN's shift from spin–orbit coupling, which nothing else has, and a glass's lie in the tails of its bands. No energy has vibrations or temperature.", "known_errors": "Against 10 measured activation energies of H₂'s reaction with dangling bonds and of the H's loss, with zero-point terms, HSE06 was 0.35 eV off on average (16% of their size). That missed our marks, but beat predicting no change between like cases. The others' mean misses were: HISS 0.36 eV (17%), r²SCAN 0.39 eV (18%). At the Si and Ge of a channel, its barriers counted from H₂ in the gas were on average 0.33 eV too low (21%), and its energies to free an H atom 0.48 eV too high (18%). Some of the measured barriers count from H₂ dissolved in the oxide, which could move that first error by 0.1 eV (6%) either way. Those are all in Si, SiGe, SiC or SiO₂, and no other material's, passivant's or step's energy was checked. r²SCAN's anharmonic X–H stretches were on average 2.6% from 12 measured ones, some of them on free surfaces. That failed our check, as it did no better between like cases than predicting no change. Against 10 measured levels of dangling bonds at Si and SiC under SiO₂, HSE06 was 0.58 eV off on average (28% of the gap). That failed our check, as it did no better between like cases than predicting no change. On Si its +1/0 levels were on average 0.31 eV too low (28%), and its 0/−1 levels 0.13 eV too high (12%). On SiC those of a C adatom over a second-layer C, which may not be the measured centre, were 2.01 eV too high (62%). Against 46 measured levels of main-group defects in bulk crystals, placed in the middle of such stacks' channels, HSE06 gave a value for 43, and was 0.13 eV off on average (7% of the gap). That missed our marks, but beat predicting no change between like cases. Against 24 measured levels of transition metals placed likewise, HSE06 was 0.18 eV off on average (13% of the gap). That passed our check. Against 9 measured levels in insulators, which are less surely assigned, HSE06 gave a value for 7, and was 0.54 eV off on average (8% of the insulator's calculated gap), mostly too low. That missed our marks, but beat predicting no change between like cases. Against 36 measured valence offsets at insulators, HSE06 was 0.73 eV off on average (36% of their size), mostly too low. That missed our marks, but beat predicting no change between like cases. HSE06's isotropic hyperfine couplings were a median of 22% from 9 measured ones. That missed our marks, but beat predicting no change between like cases. This stack's HSE06 barrier for holes from amorphous InGaZnO₄ into amorphous SiO₂, as a mean over its interfaces, is 0.48 eV (30%) under one laboratory's measurement. A 4×4 k-mesh moved r²SCAN's formation energies of seven defects by up to 0.03 eV (about 1%) in a stack on Si that is 12 Å wide, and a Si vacancy's by 0.18 eV (about 5%) in one of 11 Å. The search for forms had one round unless the method says two, and it can miss a lower one, above all in a glass. After one round, a harder search put some charge over 0.1 eV lower in r²SCAN in 18 of 70 random defects, by 0.55 eV on average (19% of those formation energies) and up to 1.3. After two, a third round did so in 8 of 50 others, by 0.47 eV on average (23% of those formation energies) and up to 1.0. A state with fewer than two unpaired electrons had our DFT code's light search for lower electronic states, and its standard one lowered none of 180 such states. In 139 defects, VASP's r²SCAN levels on the same structures differed by 0.02 eV on average (0.8% of the first layer's HSE06 gap). In 73 cases drawn at random, a wider search from another seed found a passivated form over 0.1 eV lower in r²SCAN for 21, by up to 3.44 eV (74% of its binding energy). In 69 cases, VASP's r²SCAN binding energy on the same structures differed by 0.03 eV on average (0.5%).", "notes": ["The lone interstitial: In HSE06's charge +1 it brings the new bonds Ga7–O228, Zn46–O88, Zn48–O63 and O111–H246.", "Bare: In HSE06's charge +3 the stack has rebonded well beyond the defect, and an atom over 5 Å away has moved by over 1 Å. Its energy and levels include that rearrangement.", "Bare: In HSE06 the far atoms' potential fits the model of charge +3 poorly, so its correction is less sure.", "Bare: None of the other charges that were tried gave HSE06 a deep level in that range. This cell can't show a shallow level.", "With the passivant: In HSE06's charge +4 and +3 the stack has rebonded well beyond the defect, and an atom over 5 Å away has moved by over 1 Å. Its energy and levels include that rearrangement.", "With the passivant: In HSE06 the far atoms' potential fits the model of charge +4 and +3 poorly, so its correction is less sure.", "With the passivant: A level within about 1 eV of an edge of amorphous InGaZnO₄ may be that of a carrier which the glass traps by itself, beside the defect.", "With the passivant: At a level outside the gap of amorphous InGaZnO₄, one of the two charges would in time give its carrier to those bands. It stays at the defect here, since this thin cell's gap is wider or its own atoms hold it."], "conventions": "Edges, levels and orbitals count from each functional's own valence edge of amorphous InGaZnO₄, where that layer comes nearest to the bare defect, though a lone interstitial inside that layer counts from the edge at its own place. A built-in field makes that edge vary with depth, which moves any energy that changes the charge. A binding energy is what it takes to remove the passivant, and a reaction energy is negative where passivation gives energy off. An energy at an edge or at mid-gap has the Fermi level there in amorphous InGaZnO₄, and each defect in its lowest held charge. Atoms keep their numbers in the clean stack, added ones follow those, and z runs across the layers. Each near atom is at its periodic image nearest the defect, so a bond may cross the cell's edge. An IAO charge is an atom's charge in our DFT code's intrinsic atomic orbitals.", "band_edges_eV": {"HSE06": {"amorphous InGaZnO₄": {"valence": 0.0, "conduction": 2.62}, "amorphous SiO₂": {"valence": -1.45, "conduction": 6.02}}, "HISS": {"amorphous InGaZnO₄": {"valence": 0.0, "conduction": 3.55}, "amorphous SiO₂": {"valence": -1.62, "conduction": 6.92}}, "TASK": {"amorphous InGaZnO₄": {"valence": 0.0, "conduction": 2.47}, "amorphous SiO₂": {"valence": -1.69, "conduction": 6.81}}, "r²SCAN": {"amorphous InGaZnO₄": {"valence": 0.0, "conduction": 1.51}, "amorphous SiO₂": {"valence": -1.44, "conduction": 4.92}}}, "binding_energy_eV": {"against a free H atom": {"with both in charge +3": {"HSE06": 1.6, "HISS": 1.84}, "at the valence edge": {"HSE06": 4.26, "HISS": 4.86, "r²SCAN": 3.39}, "at mid-gap": {"HSE06": 2.94, "HISS": 3.08, "r²SCAN": 2.64}, "at the conduction edge": {"HSE06": 1.63, "HISS": 1.84, "r²SCAN": 1.88}}, "against interstitial H, as found at one place 5.0 Å into the amorphous InGaZnO₄": {"at the valence edge, where HSE06 gives that the charge +1": {"HSE06": -0.93, "r²SCAN": -0.95}, "at mid-gap, where HSE06 gives that the charge +1": {"HSE06": -0.93, "r²SCAN": -0.95}, "at the conduction edge, where HSE06 gives that the charge +1": {"HSE06": -0.93, "r²SCAN": -0.95}}}, "reaction_energy_at_mid-gap_eV": {"exchanging atoms with H₂ molecules": {"HSE06": -0.68, "HISS": -0.82, "r²SCAN": -0.3}}, "effect on the gap of amorphous InGaZnO₄": {"bare, it has the charge +3 across the gap, as a fixed charge or an ionised donor; with the passivant, it has the charge +4 across the gap, as a fixed charge or an ionised donor": ["HSE06", "r²SCAN"], "bare, it has the charge +3 across the gap, as a fixed charge or an ionised donor; with the passivant, it has a deep level in the gap": ["HISS", "TASK"]}, "lowest_held_charges_as_the_Fermi_level_rises_through_that_gap": {"bare": {"HSE06": ["+3"], "HISS": ["+3"], "TASK": ["+3"], "r²SCAN": ["+3"]}, "passivated": {"HSE06": ["+4"], "HISS": ["+4", "+3"], "TASK": ["+4", "+3"], "r²SCAN": ["+4"]}}, "charge_transition_levels_eV": {"bare": "No deep level was found.", "passivated": {"+4/+3": {"HSE06": 2.66, "HISS": 3.01, "TASK": 2.1}}}, "agreement_of_the_functionals": {"spread_of_the_binding_energy_at_mid-gap": "0.44 eV, or 15% of HSE06's binding energy", "all_give_the_reaction_with_the_elements_one_sign": true}, "bare_at_mid-gap_in_HSE06": [{"charge": "+3", "net_spin_moment_mu_B": 0, "atoms": [{"atom": "W246", "bonds_angstrom": {"O127": 1.739, "O107": 1.793, "O202": 1.897, "O106": 1.933, "O234": 2.082, "O126": 2.246}, "iao_charge": 2.02}, {"atom": "Ga3", "bonds_angstrom": {"O133": 1.895, "O109": 1.899, "O80": 1.922, "O65": 1.955, "O73": 1.966}, "iao_charge": 1.06, "iao_charge_in_the_clean_stack": 1.03}, {"atom": "O127", "bonds_angstrom": {"W246": 1.739, "Ga12": 2.044}, "bond_angles_degrees": [148.4], "iao_charge": -0.57, "iao_charge_in_the_clean_stack": -0.79}, {"atom": "In29", "bonds_angstrom": {"O90": 1.97, "O82": 2.002, "O181": 2.139, "O98": 2.274, "O224": 2.379}, "iao_charge": 1.28, "iao_charge_in_the_clean_stack": 1.25}, {"atom": "O234", "bonds_angstrom": {"Ga5": 1.913, "W246": 2.082, "Zn44": 2.093}, "bond_angles_degrees": [98.2, 111.1, 118.0], "iao_charge": -0.92, "iao_charge_in_the_clean_stack": -0.92}, {"atom": "In32", "bonds_angstrom": {"O82": 1.998, "O126": 2.1, "O105": 2.113, "O222": 2.186}, "bond_angles_degrees": [83.0, 84.3, 93.8, 103.1, 111.7, 158.2], "iao_charge": 1.23, "iao_charge_in_the_clean_stack": 1.21}, {"atom": "O107", "bonds_angstrom": {"W246": 1.793, "Zn60": 1.968, "Zn48": 2.204}, "bond_angles_degrees": [111.5, 112.5, 135.5], "iao_charge": -0.83, "iao_charge_in_the_clean_stack": -1.0}, {"atom": "In34", "bonds_angstrom": {"O98": 2.086, "O183": 2.139, "O78": 2.167, "O192": 2.182, "O222": 2.273}, "iao_charge": 1.29, "iao_charge_in_the_clean_stack": 1.29}], "new_bonds_angstrom": {"Ga3–O73": 1.97, "In29–O98": 2.27, "In32–O222": 2.19, "Zn48–O63": 2.24, "Zn53–O92": 2.12, "O106–W246": 1.93, "O107–W246": 1.79, "O126–W246": 2.25, "O127–W246": 1.74, "O202–W246": 1.9, "O234–W246": 2.08}, "broken_bonds_angstrom": {"Ga3–O127": 3.17, "In29–O234": 3.64, "In32–O107": 3.13, "In34–O82": 3.31, "Zn45–O63": 2.92, "Zn50–O135": 2.72, "Zn53–O73": 3.91}, "largest_move_of_a_host_atom_angstrom": {"within 5 Å": 0.94, "beyond": 1.01}, "localised_orbitals": [{"eV": 3.63, "spin": "both", "filling": 0.0, "share_on_the_near_atoms": 0.83, "largest_shares": {"W246": 0.47, "O127": 0.1}}, {"eV": 3.74, "spin": "both", "filling": 0.0, "share_on_the_near_atoms": 0.78, "largest_shares": {"W246": 0.43, "O107": 0.08}}, {"eV": 4.32, "spin": "both", "filling": 0.0, "share_on_the_near_atoms": 0.62, "largest_shares": {"W246": 0.32, "O127": 0.09, "O107": 0.07}}], "included_correction_for_periodic_images_eV": 0.7}], "passivated_in_HSE06": [{"charge": "+4", "net_spin_moment_mu_B": 0, "atoms": [{"atom": "W246", "bonds_angstrom": {"O127": 1.744, "O107": 1.792, "O202": 1.911, "O106": 1.928, "O234": 2.064, "O126": 2.256}, "iao_charge": 2.02}, {"atom": "H247", "bonds_angstrom": {"O122": 0.981}, "iao_charge": 0.36}, {"atom": "Ga3", "bonds_angstrom": {"O133": 1.866, "O73": 1.932, "O65": 1.937, "O109": 1.945, "O80": 1.945}, "iao_charge": 1.06, "iao_charge_in_the_clean_stack": 1.03}, {"atom": "O127", "bonds_angstrom": {"W246": 1.744}, "iao_charge": -0.6, "iao_charge_in_the_clean_stack": -0.79}, {"atom": "Ga12", "bonds_angstrom": {"O77": 1.842, "O86": 1.878, "O109": 1.91, "O80": 1.943}, "bond_angles_degrees": [84.4, 97.8, 100.1, 102.4, 124.6, 151.5], "iao_charge": 1.06, "iao_charge_in_the_clean_stack": 1.05}, {"atom": "O122", "bonds_angstrom": {"H247": 0.981, "In33": 2.174, "In40": 2.196, "In24": 2.365}, "bond_angles_degrees": [97.2, 98.3, 100.1, 104.8, 121.3, 137.8], "iao_charge": -0.76, "iao_charge_in_the_clean_stack": -0.81}, {"atom": "In29", "bonds_angstrom": {"O90": 1.966, "O82": 1.996, "O181": 2.167, "O98": 2.25, "O224": 2.477}, "iao_charge": 1.29, "iao_charge_in_the_clean_stack": 1.25}, {"atom": "O234", "bonds_angstrom": {"Ga5": 1.911, "W246": 2.064, "Zn44": 2.11, "In32": 2.492}, "bond_angles_degrees": [96.1, 98.2, 98.6, 111.6, 117.2, 129.4], "iao_charge": -0.91, "iao_charge_in_the_clean_stack": -0.92}], "new_bonds_angstrom": {"Ga3–O73": 1.93, "Ga12–O109": 1.91, "In29–O98": 2.25, "In32–O222": 2.19, "Zn48–O63": 2.22, "Zn53–O92": 2.1, "Zn59–O89": 2.05, "Zn59–O131": 2.19, "O106–W246": 1.93, "O107–W246": 1.79, "O122–H247": 0.98, "O126–W246": 2.26, "O127–W246": 1.74, "O202–W246": 1.91, "O234–W246": 2.06}, "broken_bonds_angstrom": {"Ga3–O127": 3.23, "Ga12–O122": 2.81, "Ga12–O127": 2.41, "In29–O234": 3.72, "In32–O107": 3.23, "In34–O82": 3.46, "Zn45–O63": 2.97, "Zn50–O135": 2.77, "Zn53–O73": 3.94, "Zn59–O86": 2.91, "Zn59–O109": 2.53}, "largest_move_of_a_host_atom_angstrom": {"within 5 Å": 0.96, "beyond": 1.01}, "localised_orbitals": [{"eV": 3.48, "spin": "both", "filling": 0.0, "share_on_the_near_atoms": 0.77, "largest_shares": {"W246": 0.44, "O127": 0.1}}, {"eV": 3.54, "spin": "both", "filling": 0.0, "share_on_the_near_atoms": 0.78, "largest_shares": {"W246": 0.45, "O107": 0.1}}, {"eV": 4.13, "spin": "both", "filling": 0.0, "share_on_the_near_atoms": 0.41, "largest_shares": {"W246": 0.2, "O127": 0.05, "O107": 0.04}}], "included_correction_for_periodic_images_eV": 1.0, "near_atoms_angstrom": {"O127": [0.47, -0.09, -0.84], "W246": [-0.87, -1.02, -0.23], "H247": [0.88, 1.07, 0.19], "O106": [-0.79, -0.62, 1.65], "O122": [1.16, 1.75, 0.83], "O202": [-2.27, 0.27, -0.35], "O234": [0.31, -2.58, 0.44], "In33": [0.12, 1.05, 2.6], "O107": [-1.23, -1.98, -1.7], "O86": [2.85, -1.04, -0.09], "Ga12": [2.78, 0.53, -1.11], "Zn44": [0.4, -2.03, 2.48], "Ga5": [1.97, -2.66, -0.51], "O78": [-1.37, 2.43, 1.86], "O80": [1.8, 1.86, -2.13], "O126": [-2.51, -2.42, 0.44], "O215": [-1.02, 3.25, -1.17], "In40": [0.64, 3.67, -0.11], "O65": [0.79, -0.96, -3.91], "Ga3": [1.75, 0.71, -3.7], "O77": [3.82, 1.69, -0.12], "O109": [3.26, -0.16, -2.82], "In24": [3.15, 2.43, 1.91], "In32": [-1.52, -4.26, 0.58], "O133": [0.17, 1.49, -4.31], "O224": [-0.47, -3.62, 3.03], "O181": [2.24, 4.18, 1.31], "O82": [-0.05, 5.4, 0.84], "O73": [3.01, 1.26, -5.06], "In29": [0.98, 5.43, 2.56], "O90": [2.42, -4.7, 3.58], "O98": [-0.84, 5.08, 3.83]}}, {"charge": "+3", "net_spin_moment_mu_B": 1, "atoms": [{"atom": "W246", "bonds_angstrom": {"O107": 1.794, "O127": 1.897, "O106": 1.942, "O202": 2.03, "O234": 2.099, "O126": 2.217}, "iao_charge": 1.83}, {"atom": "H247", "bonds_angstrom": {"O122": 1.012}, "iao_charge": 0.36}, {"atom": "Ga3", "bonds_angstrom": {"O133": 1.867, "O80": 1.924, "O109": 1.926, "O73": 1.938, "O65": 1.951}, "iao_charge": 1.05, "iao_charge_in_the_clean_stack": 1.03}, {"atom": "O127", "bonds_angstrom": {"W246": 1.897, "Ga12": 1.977}, "bond_angles_degrees": [157.5], "iao_charge": -0.76, "iao_charge_in_the_clean_stack": -0.79}, {"atom": "Ga12", "bonds_angstrom": {"O77": 1.882, "O86": 1.918, "O109": 1.951, "O127": 1.977, "O80": 2.019}, "iao_charge": 1.06, "iao_charge_in_the_clean_stack": 1.05}, {"atom": "O122", "bonds_angstrom": {"H247": 1.012, "In33": 2.15, "In40": 2.166, "In24": 2.334}, "bond_angles_degrees": [98.2, 98.9, 99.1, 104.0, 123.7, 136.5], "iao_charge": -0.77, "iao_charge_in_the_clean_stack": -0.81}, {"atom": "In29", "bonds_angstrom": {"O90": 1.968, "O82": 1.996, "O181": 2.161, "O98": 2.265, "O224": 2.422}, "iao_charge": 1.29, "iao_charge_in_the_clean_stack": 1.25}, {"atom": "O234", "bonds_angstrom": {"Ga5": 1.881, "Zn44": 2.076, "W246": 2.099}, "bond_angles_degrees": [95.7, 111.5, 119.5], "iao_charge": -0.92, "iao_charge_in_the_clean_stack": -0.92}], "new_bonds_angstrom": {"Ga3–O73": 1.94, "Ga12–O109": 1.95, "In29–O98": 2.26, "In32–O222": 2.21, "Zn48–O63": 2.25, "Zn53–O92": 2.11, "Zn59–O89": 2.14, "Zn59–O131": 2.18, "O106–W246": 1.94, "O107–W246": 1.79, "O122–H247": 1.01, "O126–W246": 2.22, "O127–W246": 1.9, "O202–W246": 2.03, "O234–W246": 2.1}, "broken_bonds_angstrom": {"Ga3–O127": 3.21, "Ga12–O122": 2.74, "In29–O234": 3.63, "In32–O107": 3.21, "In34–O82": 3.32, "Zn45–O63": 2.95, "Zn50–O135": 2.71, "Zn53–O73": 3.93, "Zn59–O86": 2.58, "Zn59–O109": 2.53}, "largest_move_of_a_host_atom_angstrom": {"within 5 Å": 0.96, "beyond": 1.01}, "hirshfeld_spins": {"W246": 0.75}, "hyperfine_couplings_MHz": [{"atom": "W246", "isotope": "W-183", "isotropic": -160.8, "principal_values": [-230.5, -130.1, -121.6]}, {"atom": "O127", "isotope": "O-17", "isotropic": -9.1, "principal_values": [-47.2, 9.1, 11.0]}, {"atom": "O202", "isotope": "O-17", "isotropic": -3.6, "principal_values": [-22.3, 5.4, 6.1]}, {"atom": "O234", "isotope": "O-17", "isotropic": -6.4, "principal_values": [-13.7, -4.0, -1.6]}], "localised_orbitals": [{"eV": 1.91, "spin": "up", "filling": 1.0, "share_on_the_near_atoms": 0.94, "largest_shares": {"W246": 0.57, "O127": 0.15, "O202": 0.09}}, {"eV": 4.18, "spin": "up", "filling": 0.0, "share_on_the_near_atoms": 0.43, "largest_shares": {"W246": 0.22, "In28": 0.08, "O107": 0.07}}, {"eV": 4.45, "spin": "up", "filling": 0.0, "share_on_the_near_atoms": 0.47, "largest_shares": {"W246": 0.24, "O107": 0.06}}, {"eV": 4.59, "spin": "down", "filling": 0.0, "share_on_the_near_atoms": 0.71, "largest_shares": {"W246": 0.42, "O107": 0.1}}], "included_correction_for_periodic_images_eV": 0.53}], "hydrogen's_vibrations_in_r²SCAN": {"charge": "+4", "stretches_with_only_that_bond's_atoms_moving_per_cm": [{"bond": "O122–H247", "length_angstrom": 0.986, "with_H": {"harmonic": 3240, "anharmonic_fundamental": 2878}, "with_D": {"harmonic": 2359, "anharmonic_fundamental": 2170}}], "harmonic_modes_of_its_H_with_all_other_atoms_held_per_cm": [870, 1077, 3139], "their_zero_point_energy_eV": {"H": 0.315, "D": 0.223}}, "higher_forms_with_the_passivant": {"charge +4": {"HSE06": [{"eV_higher": 0.1, "net_spin_moment_mu_B": 0, "new_bonds_angstrom": {"Ga3–O73": 1.9, "In29–O98": 2.25, "In32–O222": 2.17, "Zn48–O63": 2.26, "Zn53–O92": 2.1, "O65–H247": 0.98, "O106–W246": 1.9, "O107–W246": 1.8, "O126–W246": 2.23, "O127–W246": 1.76, "O202–W246": 1.89, "O234–W246": 2.07}, "broken_bonds_angstrom": {"Ga2–O84": 2.42, "Ga3–O127": 3.24, "In29–O234": 3.67, "In32–O107": 3.15, "In34–O82": 3.39, "Zn45–O63": 2.89, "Zn50–O135": 2.77, "Zn53–O73": 3.81}}, {"eV_higher": 0.14, "net_spin_moment_mu_B": 0, "new_bonds_angstrom": {"Ga3–O73": 1.97, "In29–O98": 2.25, "In32–O222": 2.17, "In34–O184": 2.49, "Zn48–O63": 2.18, "Zn53–O92": 2.1, "O89–H247": 0.97, "O106–W246": 1.92, "O107–W246": 1.81, "O126–W246": 2.23, "O127–W246": 1.74, "O202–W246": 1.9, "O234–W246": 2.08}, "broken_bonds_angstrom": {"Ga3–O127": 3.2, "In22–O92": 2.62, "In29–O234": 3.71, "In32–O107": 3.21, "In34–O82": 3.38, "Zn45–O63": 2.95, "Zn50–O135": 2.77, "Zn53–O73": 3.9}}], "r²SCAN": [{"eV_higher": 0.04, "net_spin_moment_mu_B": 0, "new_bonds_angstrom": {"Ga3–O73": 1.9, "In29–O98": 2.26, "In32–O222": 2.19, "Zn48–O63": 2.28, "Zn53–O92": 2.11, "O65–H247": 0.98, "O106–W246": 1.91, "O107–W246": 1.81, "O126–W246": 2.23, "O127–W246": 1.78, "O202–W246": 1.89, "O234–W246": 2.09}, "broken_bonds_angstrom": {"Ga3–O127": 3.21, "In29–O234": 3.67, "In32–O107": 3.17, "In34–O82": 3.35, "Zn45–O63": 2.82, "Zn50–O135": 2.78, "Zn53–O73": 3.81}}, {"eV_higher": 0.1, "net_spin_moment_mu_B": 0, "new_bonds_angstrom": {"Ga3–O73": 1.97, "In29–O98": 2.26, "In32–O222": 2.2, "In34–O184": 2.49, "Zn48–O63": 2.15, "Zn53–O92": 2.11, "O89–H247": 0.99, "O106–W246": 1.91, "O107–W246": 1.84, "O126–W246": 2.26, "O127–W246": 1.75, "O202–W246": 1.9, "O234–W246": 2.09}, "broken_bonds_angstrom": {"Ga3–O127": 3.16, "In29–O234": 3.73, "In32–O107": 3.24, "In34–O82": 3.33, "Zn45–O63": 2.97, "Zn48–O89": 2.31, "Zn50–O135": 2.77, "Zn53–O73": 3.91}}, {"eV_higher": 0.14, "net_spin_moment_mu_B": 0, "new_bonds_angstrom": {"Ga3–O73": 1.96, "In29–O98": 2.32, "In32–O222": 2.22, "In34–O184": 2.45, "Zn48–O63": 2.26, "Zn53–O92": 2.12, "O78–H247": 0.99, "O106–W246": 1.95, "O107–W246": 1.8, "O126–W246": 2.25, "O127–W246": 1.75, "O202–W246": 1.91, "O234–W246": 2.1}, "broken_bonds_angstrom": {"Ga3–O127": 3.16, "In29–O234": 3.66, "In32–O107": 3.2, "In34–O82": 3.37, "Zn45–O63": 2.85, "Zn50–O135": 2.78, "Zn53–O73": 3.94}}, {"eV_higher": 0.18, "net_spin_moment_mu_B": 0, "new_bonds_angstrom": {"Ga3–O73": 1.94, "Ga12–O109": 1.91, "In26–O236": 2.31, "In29–O98": 2.26, "In32–O222": 2.21, "Zn48–O63": 2.17, "Zn53–O92": 2.14, "Zn59–O89": 2.06, "Zn59–O131": 2.14, "O106–W246": 1.93, "O107–W246": 1.8, "O122–H247": 0.99, "O126–W246": 2.25, "O127–W246": 1.76, "O202–W246": 1.91, "O234–W246": 2.09}, "broken_bonds_angstrom": {"Ga3–O127": 3.17, "Ga12–O122": 2.74, "Ga12–O127": 2.31, "In29–O234": 3.75, "In32–O107": 3.25, "In34–O82": 3.42, "Zn42–O236": 2.81, "Zn45–O63": 2.91, "Zn50–O135": 2.74, "Zn53–O73": 3.91, "Zn54–O228": 2.91, "Zn59–O86": 2.9}}, {"eV_higher": 0.33, "net_spin_moment_mu_B": 0, "new_bonds_angstrom": {"Ga3–O73": 1.96, "In29–O98": 2.27, "In32–O222": 2.16, "In34–O184": 2.49, "Zn48–O63": 2.2, "Zn53–O92": 2.11, "O106–W246": 2.12, "O106–H247": 1.0, "O107–W246": 1.76, "O126–W246": 2.25, "O127–W246": 1.75, "O202–W246": 1.89, "O234–W246": 2.0}, "broken_bonds_angstrom": {"Ga3–O127": 3.06, "In29–O234": 3.73, "In32–O107": 3.28, "In32–O234": 2.65, "In34–O82": 3.46, "Zn45–O63": 2.88, "Zn50–O135": 2.77, "Zn53–O73": 3.91, "Zn58–O113": 2.72}}, {"eV_higher": 0.74, "net_spin_moment_mu_B": 0, "new_bonds_angstrom": {"Ga3–O73": 1.97, "In29–O98": 2.28, "In32–O222": 2.11, "In34–O184": 2.41, "Zn48–O63": 2.18, "Zn53–O92": 2.11, "O106–W246": 1.92, "O107–W246": 1.81, "O126–W246": 2.24, "O127–W246": 1.75, "O202–W246": 2.2, "O202–H247": 0.99, "O234–W246": 1.88}, "broken_bonds_angstrom": {"Ga3–O127": 3.16, "In29–O234": 3.62, "In32–O107": 3.22, "In32–O234": 2.89, "In34–O82": 3.5, "Zn45–O63": 2.94, "Zn50–O135": 2.78, "Zn53–O73": 3.9}}, {"eV_higher": 0.99, "net_spin_moment_mu_B": 0, "new_bonds_angstrom": {"Ga3–O73": 1.96, "In29–O98": 2.28, "In32–O222": 2.09, "In34–O184": 2.4, "Zn48–O63": 2.18, "Zn53–O92": 2.11, "O106–W246": 1.94, "O107–W246": 1.79, "O126–W246": 2.07, "O127–W246": 1.95, "O127–H247": 0.97, "O202–W246": 1.9, "O234–W246": 1.94}, "broken_bonds_angstrom": {"Ga3–O127": 3.21, "In29–O234": 3.78, "In32–O107": 3.18, "In32–O234": 3.03, "In34–O82": 3.64, "Zn45–O63": 2.88, "Zn48–O126": 2.33, "Zn50–O135": 2.77, "Zn53–O73": 3.91}}]}}, "charges_tried_and_not_held_with_the_passivant": {"HSE06": {"+2": "an electron lay in the stack's own empty states, wholly or in part"}, "r²SCAN": {"+3": "an electron lay in the stack's own empty states, wholly or in part", "0": "an electron lay in the stack's own empty states, wholly or in part"}}, "run_times": ["r²SCAN relaxation in our DFT code, 51 runs (245 to 246 atoms): 64 to 858 s each on 16 vCPUs (AMD EPYC, Intel Xeon).", "search of the defect's forms with the learned potential PET-MAD, 6 runs (245 to 246 atoms): 207 to 1,008 s each on 16 vCPUs (AMD EPYC, Intel Xeon).", "r²SCAN single point with a search for lower states in our DFT code, 6 runs (245 to 246 atoms): 119 to 762 s each on 16 vCPUs (AMD EPYC, Intel Xeon).", "r²SCAN rough single points on the proposed forms in our DFT code, 17 runs (245 to 246 atoms): 78 to 172 s each on 16 vCPUs (AMD EPYC, Intel Xeon).", "relaxations with a learned potential, and not DFT, 9 runs (245 to 246 atoms): 7 to 19 s each on one shared H100.", "HSE06 relaxation in our DFT code, 3 runs (245 to 246 atoms): 494 to 643 s each on 16 vCPUs (AMD EPYC, Intel Xeon).", "HSE06 single point with a search for lower states in our DFT code, 4 runs (245 to 246 atoms): 35 to 42 s each on one H200.", "HSE06 relaxation in our DFT code, 7 runs (245 to 246 atoms): 17 to 92 s each on one H200.", "HSE06 relaxation in our DFT code, 5 runs (246 atoms): 21 to 113 s each on one H100.", "HSE06 single point with a search for lower states in our DFT code, 3 runs (246 atoms): 38 to 59 s each on one H100.", "r²SCAN single point with a search for lower states in our DFT code, 2 runs (246 atoms): 15 s each on one H100.", "HISS single point with a search for lower states in our DFT code, 2 runs (245 atoms): 56 to 61 s each on one H200.", "TASK single point with a search for lower states in our DFT code, 2 runs (245 atoms): 170 to 339 s each on 16 vCPUs (AMD EPYC).", "HISS single point with a search for lower states in our DFT code, 2 runs (246 atoms): 57 to 74 s each on one H100.", "TASK single point with a search for lower states in our DFT code, 2 runs (246 atoms): 16 to 17 s each on one H100.", "r²SCAN relaxation in our DFT code (245 atoms): 15 s on one H100.", "r²SCAN displacements of hydrogen in our DFT code (246 atoms): 1,271 s on 16 vCPUs (AMD EPYC 9755)."]}